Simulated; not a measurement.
{"formula": "YAl3N4", "space_group": "Cm", "property": "a dopant's or impurity's charge states, levels and formation energy", "of": {"defect": "Au on Y's site"}, "series": ["Guests on Y's site in YAl3N4 (Cm)", "Au on Y's site in different crystals"], "results": {"r²SCAN": {"method": {"name": "r²SCAN supercell at one k-point, searched from several starting structures in PBEsol, corrected for its size, and set against HSE06's band edges, with the energies of the states that are stable or nearly so from a larger supercell of 144 atoms", "program": "VASP 6.6.1 for the supercells and the alignment of the band edges, and our DFT code for the host's permittivities, gap in HSE06 and competing phases, with our own scripts for the search, the relaxations and the size correction", "known_error": "As it's run here, against 33 measured levels of 4d and 5d metals on a site (21 in Si or Ge), this method was 0.18 eV off on average, or 14% of the gap (35% at worst), and mostly too high, where guessing mid-gap is 26% off. Any that it didn't find in the gap (5) count as at its edge. That passed our mark. The tests of the method as it's run here weren't blind: the calculation, and our rules for which values count, were refined after results on those cases had been seen, though nothing was fitted to them. Formation energies were checked only for 8 interstitial 3d metals in Si, and were 0.43 eV (16%) from measured ones on average, and mostly too low.", "formation_energies": "They are VASP's, all shifted by under 0.01 eV, which is our DFT code's difference from it on single points at a charge of −1, each with its own elements. That is because VASP's PAW files here are lighter."}, "values": {"host_band_gap_in_HSE06_eV": 3.71, "stable_charges": [2, 1, 0, -1, -2], "transition_levels": [{"charges": "+2/+1", "above_valence_band_eV": 0.97, "below_conduction_band_eV": 2.74}, {"charges": "+1/0", "above_valence_band_eV": 1.11, "below_conduction_band_eV": 2.59}, {"charges": "0/-1", "above_valence_band_eV": 1.75, "below_conduction_band_eV": 1.96}, {"charges": "-1/-2", "above_valence_band_eV": 2.53, "below_conduction_band_eV": 1.18}], "formation_energy_with_fermi_level_at_valence_band_top_eV": {"+2": 1.39, "+1": 2.36, "0": 3.48, "-1": 5.23, "-2": 7.76}, "formation_energy_with_fermi_level_in_mid_gap_eV": 3.37, "growth_for_these_energies": {"favours_the_defect": "most", "chemical_potentials_from_elements_at_0_K_eV": {"Au": -0.05, "Y": -2.89}, "in_equilibrium_with": ["the phases into which the crystal would decompose, in its place", "N₂ gas at 1000 K and 1 bar", "solid YAu₃ from the Materials Project", "solid YN from the Materials Project"]}, "unpaired_electrons": {"+2": 0, "+1": null, "0": 2, "-1": 1, "-2": 0}, "capture_of_a_carrier": {"charge_before": 0, "captures": "electron", "zero_phonon_line_eV": 1.96, "relaxation_energy_eV": 0.63, "mean_phonon_energy_meV": null, "huang_rhys_factor": null, "classical_barrier_to_nonradiative_capture_eV": null, "emission_peak_if_radiative_eV": 1.33, "emission_width_at_300_K_eV": null}}, "bader_charges": {"method": "Bader's partition of r²SCAN's density in our DFT code, on VASP's structures and spins, in units of e. They are usually much smaller than formal charges.", "by_the_cell's_charge": {"+2": {"guest": -0.07, "atom_that_it_replaces": 1.93, "nearest_neighbours": [{"element": "N", "count": 2, "mean_charge": -2.03, "in_the_perfect_crystal": -2.36}]}, "+1": {"guest": 0.53, "atom_that_it_replaces": 1.93, "nearest_neighbours": [{"element": "N", "count": 4, "mean_charge": -1.83, "in_the_perfect_crystal": -2.27}]}, "0": {"guest": 0.42, "atom_that_it_replaces": 1.93, "nearest_neighbours": [{"element": "N", "count": 4, "mean_charge": -1.94, "in_the_perfect_crystal": -2.27}]}, "−1": {"guest": 0.23, "atom_that_it_replaces": 1.93, "nearest_neighbours": [{"element": "N", "count": 4, "mean_charge": -2.06, "in_the_perfect_crystal": -2.27}]}, "−2": {"guest": -0.04, "atom_that_it_replaces": 1.93, "nearest_neighbours": [{"element": "N", "count": 3, "mean_charge": -2.09, "in_the_perfect_crystal": -2.24}]}}}, "second_code": {"method": "Our DFT code repeated the stable states in r²SCAN as single points on VASP's structures and spins, with its own PAW files and its own energies of the elements. It then searched each for a lower electronic state, with the spin free and the atoms held. The structures, the band edges, any change in a larger supercell and any hydrogen-like estimate are taken from the first calculation, so those aren't checked.", "levels_above_valence_band": {"(+2/+1)": {"VASP_eV": 0.97, "dft_eV": 1.02, "difference_as_percent_of_the_gap": 1.3}, "(+1/0)": {"VASP_eV": 1.11, "dft_eV": 1.13, "difference_as_percent_of_the_gap": 0.5}, "(0/−1)": {"VASP_eV": 1.75, "dft_eV": 1.74, "difference_as_percent_of_the_gap": -0.1}, "(−1/−2)": {"VASP_eV": 2.53, "dft_eV": 2.53, "difference_as_percent_of_the_gap": -0.2}}, "formation_energy_from_the_elements_in_mid_gap": {"VASP_eV": 6.21, "dft_eV": 6.21, "difference_as_percent": 0.0}, "search_by_charge": {"+2": "It found no state more than 0.05 eV lower.", "+1": "It found no state more than 0.05 eV lower.", "0": "It found no state more than 0.05 eV lower.", "−1": "It found no state more than 0.05 eV lower.", "−2": "It found no state more than 0.05 eV lower."}}, "g0w0": {"method": "Our DFT code ran G₀W₀ from r²SCAN, without spin–orbit coupling, on the host's own cell, with a k-mesh of 4×3×4, and on the defect's closed shells, with the supercell's 72 sites and one k-point. A closed shell's quasiparticle gives the level with the atoms held, and our own code corrects that for the cell's size, taking its charge as a point. VASP's energy of the relaxation that follows is added where an electron leaves, and subtracted where one arrives. A level that takes several electrons at once is the mean of its steps. These levels weren't converged in the cell's size or checked against measurements, and a d or f level can depend strongly on the functional from which G₀W₀ starts.", "host's_gap_eV": 4.09, "levels": {"(+2/+1)": {"r²SCAN's_level_as_percent_of_HSE06's_gap": 26, "G₀W₀'s_level_above_its_valence_band_eV": 1.01, "as_percent_of_its_gap": 25, "steps": [{"from_charge": 2, "to_charge": 1, "G₀W₀'s_level_with_the_atoms_held_eV": 1.83, "r²SCAN's_relaxation_energy_eV": 0.92, "change_in_a_larger_supercell_eV": 0.1}]}, "(−1/−2)": {"r²SCAN's_level_as_percent_of_HSE06's_gap": 68, "G₀W₀'s_level_above_its_valence_band_eV": 2.46, "as_percent_of_its_gap": 60, "steps": [{"from_charge": -2, "to_charge": -1, "G₀W₀'s_level_with_the_atoms_held_eV": 1.87, "r²SCAN's_relaxation_energy_eV": 0.58, "change_in_a_larger_supercell_eV": 0.01}]}}}}, "HSE06": {"method": {"name": "HSE06 supercell at one k-point, with the atoms relaxed from where r²SCAN left them after a search in PBEsol, and from its own state with a further hole, and corrected for its size, with r²SCAN's changes of energy in a larger supercell of 144 atoms", "program": "Our DFT code, after the semilocal runs in VASP 6.6.1, with our own scripts for the search, the relaxations and the size correction", "known_error": "As it's run here, against 33 measured levels of 4d and 5d metals on a site (21 in Si or Ge), this method was 0.12 eV off on average, or 10% of the gap (32% at worst), and mostly too high, where guessing mid-gap is 26% off. Any that it didn't find in the gap (6) count as at its edge. That passed our mark. The tests of the method as it's run here weren't blind: the calculation, and our rules for which values count, were refined after results on those cases had been seen, though nothing was fitted to them."}, "values": {"host_band_gap_eV": 3.73, "stable_charges": [2, 0, -1, -2], "transition_levels": [{"charges": "+2/0", "above_valence_band_eV": 1.12, "below_conduction_band_eV": 2.61}, {"charges": "0/-1", "above_valence_band_eV": 1.57, "below_conduction_band_eV": 2.16}, {"charges": "-1/-2", "above_valence_band_eV": 2.38, "below_conduction_band_eV": 1.35}], "capture_of_a_carrier": {"charge_before": 0, "captures": "electron", "zero_phonon_line_eV": 2.16, "relaxation_energy_eV": 0.64, "mean_phonon_energy_meV": null, "huang_rhys_factor": null, "classical_barrier_to_nonradiative_capture_eV": null, "emission_peak_if_radiative_eV": 1.52, "emission_width_at_300_K_eV": null}}}, "DD-RSH-CAM": {"method": {"name": "DD-RSH-CAM supercell at one k-point, with the atoms relaxed from where r²SCAN left them after a search in PBEsol, and from its own state with a further hole, and corrected for its size, with r²SCAN's changes of energy in a larger supercell of 144 atoms", "program": "Our DFT code, after the semilocal runs in VASP 6.6.1, with our own scripts for the search, the relaxations and the size correction", "known_error": "As it's run here, against 31 measured levels of 4d and 5d metals on a site (21 in Si or Ge), this method was 0.17 eV off on average, or 13% of the gap (32% at worst), and mostly too high, where guessing mid-gap is 25% off. Any that it didn't find in the gap (6) count as at its edge. That passed our mark. It gave no value for 2 more. The tests of the method as it's run here weren't blind: the calculation, and our rules for which values count, were refined after results on those cases had been seen, though nothing was fitted to them."}, "values": {"host_band_gap_eV": 4.26, "stable_charges": [2, 0, -1, -2], "transition_levels": [{"charges": "+2/0", "above_valence_band_eV": 1.54, "below_conduction_band_eV": 2.72}, {"charges": "0/-1", "above_valence_band_eV": 2.06, "below_conduction_band_eV": 2.2}, {"charges": "-1/-2", "above_valence_band_eV": 2.81, "below_conduction_band_eV": 1.45}], "capture_of_a_carrier": {"charge_before": 0, "captures": "electron", "zero_phonon_line_eV": 2.2, "relaxation_energy_eV": 0.63, "mean_phonon_energy_meV": null, "huang_rhys_factor": null, "classical_barrier_to_nonradiative_capture_eV": null, "emission_peak_if_radiative_eV": 1.57, "emission_width_at_300_K_eV": null}}}}, "agreement": "The functionals r²SCAN, HSE06 and DD-RSH-CAM agree that this defect can turn positive (a donor level) or negative (an acceptor level), but not on its charges: in r²SCAN it is stable at a charge of +2, +1, 0, −1 and −2; in HSE06 and DD-RSH-CAM at +2, 0, −1 and −2. A level counts here however deep it is, and needn't dope the crystal. Of the levels that can be compared, (0/−1) differs most: r²SCAN, HSE06 and DD-RSH-CAM put it 47%, 42% and 48% of the way up their gaps, and differ by 6% of the gap. These results aren't independent: the hybrids start from r²SCAN's structures and spins, from each other's, or from their own with a further hole, and try no other charge, and r²SCAN takes HSE06's band edges.", "formation_energy_from_the_elements_in_mid_gap": {"about": "The guest comes from its element at 0 K, and any atom that it replaces returns to its own, so no compound limits their chemical potentials. The Fermi level is in the middle of HSE06's gap, and each method has its own lowest charge there. The elements have r²SCAN's structures and magnetic orders in each method, but for weak moments and moves worth under 0.05 eV, and any change that r²SCAN found in a larger supercell is added in each, unless the notes on HSE06 say otherwise. Unless it's noted otherwise, the r²SCAN and rev-vdW-DF2 values are VASP's, shifted by our DFT code's difference from it on single points in r²SCAN. The HSE06 value comes from the same code and supercells as its levels, with no dispersion forces. The rev-vdW-DF2 value comes from single points in VASP on r²SCAN's structures and spins, at each charge within 0.5 eV of the lowest in r²SCAN. HSE06's and rev-vdW-DF2's formation energies haven't been checked against measurements. HSE06's value rests on elemental Y, and a hybrid is poorly suited to a metal with partly filled d bands.", "r²SCAN": {"program": "VASP, shifted towards our DFT code", "charge": -1, "energy_eV": 6.21}, "HSE06": {"program": "our DFT code", "charge": -1, "energy_eV": 6.32, "by_charge_with_fermi_level_at_valence_band_top_eV": {"+2": 4.38, "0": 6.62, "−1": 8.18, "−2": 10.57}}, "rev-vdW-DF2": {"program": "VASP, shifted towards our DFT code", "charge": -1, "energy_eV": 5.85}, "agreement": {"on_the_sign": "they agree", "spread_eV": 0.47, "spread_as_percent_of_the_mean_size": 8}}, "explaining_quantities": {"about": "These are for the first supercell, and the charges that came out stable, except those whose energy is only an estimate. Each functional relaxes from the last one's structure, and stops once it's predicted to gain under 8 meV more (16 in r²SCAN, after its first step), so distances may be a few hundredths of an Å off its own minimum, or still the last one's. One k-point can split bonds that should be equal, by as much as 6% for a soft centre in a narrow gap, and so a splitting of that size doesn't show a real distortion. A guest's move off its site may be false too. Orbitals are Kohn–Sham ones at the supercell's one k-point, which misses the band edges, and count from that functional's own valence-band top with no correction for the cell's charge, so they aren't transition levels. The nearest atoms needn't all be bonded.", "host_band_edges_on_r²SCAN's_structure_with_the_mean_potentials_aligned": {"r²SCAN": {"valence_band_top_eV": 0.0, "conduction_band_bottom_eV": 2.99}, "HSE06": {"valence_band_top_eV": -0.67, "conduction_band_bottom_eV": 3.04}}, "host_static_permittivity_in_r²SCAN_principal_values": [9.7, 9.8, 11.6], "r²SCAN": {"moments_and_shares": "within VASP's atomic spheres", "nearest_atoms_of_the_replaced_atom_Å": {"N": [2.13, 2.13, 2.2, 2.21]}, "by_charge": {"+2": {"nearest_atoms_Å": {"N": [2.02, 2.03, 2.55], "Al": [2.5]}, "guest_off_its_site_Å": 0.89, "largest_move_of_a_host_atom_Å": 1.03, "the_cell's_moment_μB": 0, "highest_filled_orbital": {"eV": -0.01, "percent_on_the_guest": 13}, "lowest_empty_orbital": {"eV": 1.21, "percent_on_the_guest": 10}}, "+1": {"is_settled": false, "nearest_atoms_Å": {"N": [2.02, 2.03, 2.03, 2.43]}, "guest_off_its_site_Å": 0.36, "largest_move_of_a_host_atom_Å": 0.27, "the_cell's_moment_μB": 1, "moment_on_the_guest_μB": 0.15, "highest_filled_orbital": {"eV": 0.1, "percent_on_the_guest": 19}, "lowest_empty_orbital": {"eV": 0.78, "percent_on_the_guest": 33}}, "0": {"nearest_atoms_Å": {"N": [2.12, 2.12, 2.13, 2.25]}, "guest_off_its_site_Å": 0.16, "largest_move_of_a_host_atom_Å": 0.17, "the_cell's_moment_μB": 2, "moment_on_the_guest_μB": 0.49, "highest_filled_orbital": {"eV": 0.47, "percent_on_the_guest": 32}, "lowest_empty_orbital": {"eV": 1.22, "percent_on_the_guest": 39}}, "-1": {"no_atom_moved_in_this_functional": true, "nearest_atoms_Å": {"N": [2.08, 2.09, 2.11, 2.53]}, "guest_off_its_site_Å": 0.46, "largest_move_of_a_host_atom_Å": 0.21, "the_cell's_moment_μB": 1, "moment_on_the_guest_μB": 0.25, "highest_filled_orbital": {"eV": 0.82, "percent_on_the_guest": 30}, "lowest_empty_orbital": {"eV": 1.54, "percent_on_the_guest": 37}}, "-2": {"nearest_atoms_Å": {"N": [2.09, 2.11, 2.33, 2.57]}, "guest_off_its_site_Å": 0.55, "largest_move_of_a_host_atom_Å": 0.23, "the_cell's_moment_μB": 0, "highest_filled_orbital": {"eV": 1.17, "percent_on_the_guest": 33}, "lowest_empty_orbital": {"eV": 3.86, "percent_on_the_guest": 2}}}}, "HSE06": {"moments_and_shares": "Hirshfeld's and Voronoi's, in our DFT code", "nearest_atoms_of_the_replaced_atom_Å": {"N": [2.12, 2.12, 2.19, 2.21]}, "by_charge": {"+2": {"nearest_atoms_Å": {"N": [2.01, 2.02, 2.54], "Al": [2.49]}, "guest_off_its_site_Å": 0.9, "largest_move_of_a_host_atom_Å": 1.03, "the_cell's_moment_μB": 0, "highest_filled_orbital": {"eV": 0.03, "percent_on_the_guest": 11}, "lowest_empty_orbital": {"eV": 2.34, "percent_on_the_guest": 9}}, "0": {"nearest_atoms_Å": {"N": [2.1, 2.1, 2.11, 2.26]}, "guest_off_its_site_Å": 0.18, "largest_move_of_a_host_atom_Å": 0.17, "the_cell's_moment_μB": 2, "moment_on_the_guest_μB": 0.56, "highest_filled_orbital": {"eV": 0.53, "percent_on_the_guest": 25}, "lowest_empty_orbital": {"eV": 2.1, "percent_on_the_guest": 28}}, "-1": {"nearest_atoms_Å": {"N": [2.08, 2.08, 2.11, 2.53]}, "guest_off_its_site_Å": 0.44, "largest_move_of_a_host_atom_Å": 0.19, "the_cell's_moment_μB": 1, "moment_on_the_guest_μB": 0.32, "highest_filled_orbital": {"eV": 0.91, "percent_on_the_guest": 22}, "lowest_empty_orbital": {"eV": 2.41, "percent_on_the_guest": 30}}, "-2": {"nearest_atoms_Å": {"N": [2.08, 2.1, 2.32, 2.55]}, "guest_off_its_site_Å": 0.53, "largest_move_of_a_host_atom_Å": 0.23, "the_cell's_moment_μB": 0, "highest_filled_orbital": {"eV": 1.34, "percent_on_the_guest": 26}, "lowest_empty_orbital": {"eV": 4.63, "percent_on_the_guest": 1}}}}, "DD-RSH-CAM": {"moments_and_shares": "Hirshfeld's and Voronoi's, in our DFT code", "nearest_atoms_of_the_replaced_atom_Å": {"N": [2.12, 2.12, 2.19, 2.21]}, "by_charge": {"+2": {"nearest_atoms_Å": {"N": [2.02, 2.02, 2.55], "Al": [2.49]}, "guest_off_its_site_Å": 0.91, "largest_move_of_a_host_atom_Å": 1.04, "the_cell's_moment_μB": 0, "highest_filled_orbital": {"eV": 0.06, "percent_on_the_guest": 7}, "lowest_empty_orbital": {"eV": 3.25, "percent_on_the_guest": 9}}, "0": {"nearest_atoms_Å": {"N": [2.11, 2.12, 2.13, 2.32]}, "guest_off_its_site_Å": 0.19, "largest_move_of_a_host_atom_Å": 0.15, "the_cell's_moment_μB": 2, "moment_on_the_guest_μB": 0.48, "highest_filled_orbital": {"eV": 0.53, "percent_on_the_guest": 20}, "lowest_empty_orbital": {"eV": 2.96, "percent_on_the_guest": 26}}, "-1": {"nearest_atoms_Å": {"N": [2.1, 2.1, 2.12, 2.54]}, "guest_off_its_site_Å": 0.41, "largest_move_of_a_host_atom_Å": 0.19, "the_cell's_moment_μB": 1, "moment_on_the_guest_μB": 0.31, "highest_filled_orbital": {"eV": 0.92, "percent_on_the_guest": 20}, "lowest_empty_orbital": {"eV": 3.12, "percent_on_the_guest": 29}}, "-2": {"nearest_atoms_Å": {"N": [2.09, 2.11, 2.34, 2.57]}, "guest_off_its_site_Å": 0.52, "largest_move_of_a_host_atom_Å": 0.23, "the_cell's_moment_μB": 0, "highest_filled_orbital": {"eV": 1.4, "percent_on_the_guest": 25}, "lowest_empty_orbital": {"eV": 5.24, "percent_on_the_guest": 1}}}}}, "structure": {"host": {"relaxed_in": "r²SCAN", "relaxed_by": "our DFT code", "cell": {"a": 11.845, "b": 3.271, "c": 5.736, "beta": 118.34}, "sites": [["Y", "2a", 0, 0, 0], ["Al", "2a", 0.2359, 0, 0.8852], ["Al", "2a", 0.4979, 0, 0.4855], ["Al", "2a", 0.7508, 0, 0.414], ["N", "2a", 0.053, 0, 0.6809], ["N", "2a", 0.3036, 0, 0.2896], ["N", "2a", 0.5731, 0, 0.2669], ["N", "2a", 0.7878, 0, 0.784]], "starting_structure": "an ordered model of a disordered alloy, made by putting other elements into a structure from the Materials Project or the Crystallography Open Database and relaxing it with the learned potential PET-OMat"}, "defect_in_r²SCAN": {"supercell_vectors_Å": [[0.0, -9.812, 0.0], [9.133, 0.0, 5.029], [-8.634, -4.906, 5.067]], "the_16_nearest_atoms_from_the_guest_by_charge_Å": {"+2": [["N", 1.87, -0.02, -0.76], ["N", -2.01, -0.02, -0.27], ["Al", -1.13, -0.02, -2.23], ["N", 0.43, 0.61, 2.43], ["N", 0.42, -0.68, 2.43], ["Al", 1.58, 1.61, -1.75], ["Al", 1.58, -1.65, -1.75], ["Y", 0.24, 2.93, 1.02], ["Y", 0.24, -2.95, 1.03], ["Al", -2.67, 1.64, 0.32], ["Al", -2.67, -1.67, 0.32], ["N", -0.16, 1.63, -2.85], ["N", -0.16, -1.67, -2.85], ["Al", 3.42, -0.02, 0.31], ["N", -1.64, 3.21, -0.16], ["N", -1.64, -3.25, -0.15]], "+1, not settled": [["N", -1.58, 0.0, -1.27], ["N", 0.56, -1.38, 1.37], ["N", 0.56, 1.38, 1.37], ["N", 1.81, 0.0, -1.63], ["Al", -2.45, 1.66, -0.62], ["Al", -2.45, -1.67, -0.61], ["Al", -1.01, 1.55, 2.42], ["Al", -1.01, -1.56, 2.43], ["Y", 0.39, -3.14, 0.01], ["Y", 0.38, 3.14, 0.01], ["Al", -0.97, 0.0, -3.09], ["Al", 2.29, -1.55, 2.08], ["Al", 2.29, 1.55, 2.08], ["Al", 3.45, 0.0, -0.54], ["N", -2.76, 1.62, 1.42], ["N", -2.76, -1.63, 1.42]], "0": [["N", 1.39, 0.02, -1.6], ["N", 0.01, -1.47, 1.53], ["N", 0.02, 1.49, 1.52], ["N", -2.01, 0.02, -1.01], ["Al", 2.98, 0.01, -0.45], ["Y", -0.09, -3.14, 0.13], ["Y", -0.09, 3.16, 0.13], ["Al", -1.41, 0.02, -2.85], ["N", 2.77, 0.01, 1.6], ["Al", 1.75, -1.56, 2.21], ["Al", 1.75, 1.58, 2.21], ["Al", 1.24, -1.64, -2.51], ["Al", 1.24, 1.67, -2.51], ["Al", -2.89, -1.63, -0.44], ["Al", -2.89, 1.66, -0.43], ["Al", -1.49, -1.56, 2.58]], "-1": [["N", -1.61, 0.06, -1.32], ["N", 0.67, -1.45, 1.35], ["N", 0.65, 1.5, 1.34], ["N", 1.91, 0.03, -1.66], ["Al", -2.35, -1.59, -0.65], ["Al", -0.89, -1.53, 2.35], ["Al", -2.36, 1.68, -0.65], ["Al", -0.89, 1.59, 2.36], ["Y", 0.47, -3.09, -0.06], ["Y", 0.47, 3.15, -0.07], ["Al", -0.88, 0.04, -3.08], ["N", -2.68, -1.6, 1.4], ["N", -2.68, 1.67, 1.4], ["Al", 2.37, -1.53, 2.03], ["Al", 2.35, 1.59, 2.03], ["N", -0.79, 0.03, 3.44]], "-2": [["N", 0.72, -1.35, 1.43], ["N", -1.62, 0.38, -1.29], ["N", 0.64, 1.82, 1.31], ["N", 1.94, 0.31, -1.66], ["Al", -2.26, -1.3, -0.63], ["Al", -0.85, -1.3, 2.37], ["Y", 0.46, -2.86, -0.05], ["Al", -0.84, 1.86, 2.36], ["Al", -2.35, 1.96, -0.63], ["Al", -0.88, 0.32, -3.02], ["N", -2.68, -1.35, 1.44], ["Al", 2.4, -1.3, 2.06], ["Al", 1.82, -1.3, -2.6], ["Y", 0.48, 3.4, -0.05], ["N", -0.75, 0.28, 3.44], ["N", -1.48, -3.0, -1.15]]}}}, "notes": {"on all the methods": ["Charges from +2 to −2 were calculated, in a supercell of 72 atoms whose images lie 9.8 Å apart. There, at one mean-value k-point, away from Γ, VASP relaxed 84 defect structures with PBEsol, and then, with r²SCAN, the best at each charge that the defect held. A relaxation stops, often at its first step in the second functional, once it is predicted to gain under 4 meV more in the first or 8 meV in the second (16 after its first step), and that gain is counted. One that runs out of steps may have up to 50 meV left. The size correction (after Kumagai and Oba) uses a static permittivity of 9.7 to 11.6 by axis. Of the structures in PBEsol, 44 began from random distortions, at charges of +2, +1, 0, −1 and −2. Where PBEsol left other forms near the best there, the lowest few were relaxed in r²SCAN too. Last, four in PBEsol began from the best structure of a nearby charge. That stage, with its finds carried to nearby charges, lowered the first supercell's own state by 0.13 eV at +1.", "An electron that might trap itself beside it wasn't sought.", "Only the nearest neighbours are listed, so longer bonds may be left out.", "Every value leaves out spin–orbit coupling, which in r²SCAN hardly changes the host's gap. It is strong in the 5d shell of Au, so any level or spin that involves that shell is less sure.", "The host was relaxed with its symmetry kept. On a coarser k-mesh that both codes took, VASP's gap with the supercell's PAW files differs from our DFT code's in HSE06 by −0.021 eV (−0.6%), and in DD-RSH-CAM by −0.032 eV (−0.8%).", "DD-RSH-CAM's share of exact exchange comes from the electronic permittivity in r²SCAN, and wasn't made self-consistent. Fitted to the screening in the random-phase approximation on r²SCAN's bands, its inverse range is 1.39 Å⁻¹.", "The search can still miss a lower structure. In 91 settled defects of a random sample, twelve further random starting structures at each charge that they held lowered the least energy at some Fermi level by over 0.1 eV in 11, in r²SCAN's first supercell. The median of those falls was 0.4 eV (17% of the gap), and the largest 1.9 eV. Counting unstable charges too, 27 of 424 states fell by over 0.1 eV. This record's values include no such further random structures.", "At a charge of +1, the stage with random starts replaced the search's earlier state, for a gain of under 0.5 eV. That earlier state didn't go on to any larger supercell or hybrid, where it could be the lower. ", "To scale any error here, 0.1 eV is 2.7% of this crystal's gap in HSE06. The tests and other runs of ours that the methods' notes cite mostly used earlier builds of the programs."], "on r²SCAN": ["Aligned by the mean electrostatic potential, HSE06's valence-band top lies 0.67 eV below r²SCAN's, and its conduction-band bottom 0.05 eV above r²SCAN's, whose gap is 2.99 eV with the supercell's settings. Unless it is said below, a deep level stays put while those edges move, so its depth changes by that edge's shift.", "With r²SCAN, VASP also relaxed the states that are stable or nearly so in a larger supercell, of 144 atoms whose images lie 12.4 Å apart, and corrected them likewise. That changed their energies by −0.22 eV at +2, −0.12 eV at +1, −0.12 eV at 0, −0.17 eV at −1 and −0.15 eV at −2. The results include those changes, while the structures and the relaxation that follows a capture are the first cell's. Any other charge takes the change of the nearest one that was repeated. Counting from the valence-band top, the first cell alone gave (+2/+1) at 0.87 eV; (+1/0) at 1.11 eV; (0/−1) at 1.80 eV; (−1/−2) at 2.52 eV. A still larger cell might move (+2/+1) and the formation energy by up to as much again, either way.", "At a charge of 0, with two unpaired electrons and 76% of the atoms' spin on one Au and three N, it has 4 N at 2.12 to 2.25 Å, where Y had 4 N at 2.12 to 2.21 Å. At a charge of −1, with one unpaired electron and 76% of the atoms' spin on one Au and two N, it has 4 N at 2.08 to 2.53 Å, where Y had 4 N at 2.12 to 2.21 Å, and lies 0.5 Å off the site. At a charge of +1, with one unpaired electron and 49% of the atoms' spin on one N, it has 4 N at 2.02 to 2.43 Å, where Y had 4 N at 2.12 to 2.21 Å, and lies 0.4 Å off the site. At a charge of +2, it has 2 N at 2.03 Å, where Y had 4 N at 2.12 to 2.21 Å (of which 2 N are now 2.55 Å away), and lies 0.9 Å off the site, and 2 N atoms have moved 1.0 Å off their sites, and two N have formed a bond of 1.30 Å. At a charge of −2, it has 3 N at 2.09 to 2.33 Å, where Y had 4 N at 2.12 to 2.21 Å (of which 1 N is now 2.57 Å away), and lies 0.5 Å off the site.", "These energies put the crystal 276 meV per atom above its competing phases of other formulas, so it is taken as level with them, which narrows the chemical potentials' range or fixes them.", "At a charge of 0 the defect can capture an electron from the conduction-band bottom, which frees 1.96 eV. The atoms then move, by 8.1 amu^½ Å in mass-weighted distance, and give 0.63 eV to phonons, so the emission peaks at 1.33 eV. Of that relaxation, 0.20 eV is the correction for the cell's size, mostly for the ions' polarisation beyond it. The motion and its forces are only those within the cell. Any error in HSE06's gap passes into these energies. So this capture's relaxation probably includes a step from one well to another, which one pair of parabolas doesn't describe, and no phonon energy, Huang–Rhys factor, barrier or width is given. This isn't the light of a transition within Au's own d or f shells, which wasn't calculated. In our tests of an earlier version of this method in GaN, emission peaks were 0.15 to 0.9 eV too low, or 4 to 26% of its gap.", "Where Au has a partly filled d or f shell, its levels are less sure, since r²SCAN misplaces such a shell. The spin isn't settled, since in the first supercell, with three unpaired electrons the charge of +1 lies only about 0.13 eV higher than with one.", "N₂ is taken as no richer than at 1000 K and 1 bar, and all else is at 0 K. No growth is in equilibrium with so unstable a crystal. ", "By this method, but for the move of the valence-band top to HSE06's, the last hole at a charge of +2 is bound hardly more deeply, if at all, than one that traps itself in the perfect crystal, which gains perhaps 0.18 eV with its self-interaction avoided. So it may belong or pass to the host, and that charge may not be stable. The charge +1 is stable by only 0.07 eV, which is within this method's error, so it may not be stable at all. HSE06 often makes so wide a gap too narrow, by a few tenths of an eV or, in the widest, by over 2 eV, so levels may lie further from one edge or both than is given, and one just inside the true gap may be missed. The edges' error also passes into the formation energies of charged states, and of those with a shallow or localised carrier.", "The chemical potentials rest on energies at 0 K in r²SCAN, by our DFT code, of the elements, the host and any competing phases, each relaxed within its symmetry and searched for lower magnetic states in small cells. Those phases were picked from lists of known and predicted crystals by earlier calculations and learned potentials' estimates, so one may have been missed. Unmeasured cells that seem to be only the host with a little of the guest weren't counted."], "on HSE06": ["Our DFT code then relaxed the perfect cell and seven of the defect's structures in HSE06, on the same lattice. The perfect cell's atoms moved by up to 0.01 Å, which gained 0.02 eV, and the defect's structures were given the same moves beforehand. The valence-band top and the gap of 3.73 eV are HSE06's by our DFT code for the crystal's own cell, whose atoms were relaxed likewise, but on a k-mesh and with its symmetry kept. That widened the gap by 0.02 eV.", "At each structure's end our DFT code searched for a lower electronic state, with the net spin free. The atoms were held in that search, so it can miss a state that is lower only once they have moved. For the states that count it found none more than 0.03 eV lower.", "At a charge of +1 the defect was also relaxed from this hybrid's state at a charge of 0, with a further hole put on another N nearby, which gave no clearly lower state with that hole trapped.", "With r²SCAN, VASP also relaxed the states that are stable or nearly so in a larger supercell, of 144 atoms whose images lie 12.4 Å apart, and corrected them likewise. That changed their energies by −0.22 eV at +2, −0.12 eV at +1, −0.12 eV at 0, −0.17 eV at −1 and −0.15 eV at −2. HSE06 wasn't run in that cell, and its energies at those charges are given the same changes. A still larger cell might move a level by up to as much again, either way. Any other charge takes the change of the nearest one that was repeated.", "As the Fermi level rises through the gap, the defect's charge goes from +2 to 0, then −1, then −2. (+2/0) lies 1.12 eV above the valence-band top and 2.61 eV below the conduction-band bottom. It takes more than one electron at once (negative U), and there the charge +1 lies 0.19 eV higher. (0/−1) lies 1.57 eV above the valence-band top and 2.16 eV below the conduction-band bottom. (−1/−2) lies 2.38 eV above the valence-band top and 1.35 eV below the conduction-band bottom.", "Counting from the valence-band top, the study from r²SCAN's energies, in HSE06's gap of 3.71 eV on r²SCAN's structure, has (+2/+1) at 0.97 eV; (+1/0) at 1.12 eV; (0/−1) at 1.75 eV; (−1/−2) at 2.53 eV.", "At a charge of 0, with two unpaired electrons and 73% of the atoms' spin on one Au and three N, it has 4 N at 2.10 to 2.26 Å, where Y had 4 N at 2.12 to 2.21 Å. At a charge of −1, with one unpaired electron and 72% of the atoms' spin on one Au and two N, it has 4 N at 2.08 to 2.53 Å, where Y had 4 N at 2.12 to 2.21 Å, and lies 0.4 Å off the site. At a charge of +2, it has 2 N at 2.02 Å, where Y had 4 N at 2.12 to 2.21 Å (of which 2 N are now 2.55 Å away), and lies 0.9 Å off the site, and 2 N atoms have moved 1.0 Å off their sites, and two N have formed a bond of 1.27 Å. At a charge of −2, it has 3 N at 2.08 to 2.32 Å, where Y had 4 N at 2.12 to 2.21 Å (of which 1 N is now 2.55 Å away), and lies 0.5 Å off the site.", "The defect's own relaxation in HSE06 gained 0.05 eV at +2, 0.04 eV at +1, 0.01 eV at 0, 0.01 eV at −1 and 0.01 eV at −2.", "At a charge of 0 the defect can capture an electron from the conduction-band bottom, which frees 2.16 eV. The atoms then move, by 8.2 amu^½ Å in mass-weighted distance, and give 0.64 eV to phonons, so the emission peaks at 1.52 eV. Of that relaxation, 0.20 eV is the correction for the cell's size, mostly for the ions' polarisation beyond it. The motion and its forces are only those within the cell. Any error in HSE06's gap passes into these energies. So this capture's relaxation probably includes a step from one well to another, which one pair of parabolas doesn't describe, and no phonon energy, Huang–Rhys factor, barrier or width is given. This isn't the light of a transition within Au's own d or f shells, which wasn't calculated. This hybrid's light, as it's calculated here, wasn't checked against measurement.", "Where Au has a partly filled d or f shell, its levels are less sure, since its starting structures and spins come from semilocal functionals, and a hybrid too can misplace such a shell.", "HSE06 often makes so wide a gap too narrow, by a few tenths of an eV or, in the widest, by over 2 eV, so levels may lie further from one edge or both than is given, and one just inside the true gap may be missed.", "The search can miss holes that are trapped on separate anions, and the hybrid was given a further start for them only where its notes say so, on one choice of atoms. So a state with several holes may lie lower than any here, by some tenths of an eV or more, which would move or add levels on the valence band's side.", "A further hole began with its spin parallel to the others. "], "on DD-RSH-CAM": ["Our DFT code then relaxed the perfect cell and seven of the defect's structures in DD-RSH-CAM, on the same lattice. The perfect cell's atoms moved by up to 0.01 Å, which gained 0.03 eV, and the defect's structures were given the same moves beforehand. The valence-band top and the gap of 4.26 eV are DD-RSH-CAM's by our DFT code for the crystal's own cell, whose atoms were relaxed likewise, but on a k-mesh and with its symmetry kept. That widened the gap by 0.04 eV. DD-RSH-CAM's share of exact exchange falls from 100% at short range to 20% at long range, which is the inverse of the crystal's electronic permittivity, and is half way between at 0.3 Å.", "At each structure's end our DFT code searched for a lower electronic state, with the net spin free. The atoms were held in that search, so it can miss a state that is lower only once they have moved. For the states that count it found none more than 0.03 eV lower.", "At a charge of +1 the defect was also relaxed from this hybrid's state at a charge of 0, with a further hole put on another N nearby, which gave no clearly lower state with that hole trapped.", "With r²SCAN, VASP also relaxed the states that are stable or nearly so in a larger supercell, of 144 atoms whose images lie 12.4 Å apart, and corrected them likewise. That changed their energies by −0.22 eV at +2, −0.12 eV at +1, −0.12 eV at 0, −0.17 eV at −1 and −0.15 eV at −2. DD-RSH-CAM wasn't run in that cell, and its energies at those charges are given the same changes. A still larger cell might move a level by up to as much again, either way. Any other charge takes the change of the nearest one that was repeated.", "As the Fermi level rises through the gap, the defect's charge goes from +2 to 0, then −1, then −2. (+2/0) lies 1.54 eV above the valence-band top and 2.72 eV below the conduction-band bottom. It takes more than one electron at once (negative U), and there the charge +1 lies 0.23 eV higher. (0/−1) lies 2.06 eV above the valence-band top and 2.20 eV below the conduction-band bottom. (−1/−2) lies 2.81 eV above the valence-band top and 1.45 eV below the conduction-band bottom.", "Counting from the valence-band top, the study from r²SCAN's energies, in HSE06's gap of 3.7 eV, has (+2/+1) at 0.97 eV; (+1/0) at 1.12 eV; (0/−1) at 1.75 eV; (−1/−2) at 2.53 eV. That puts (+2/+1) 2.74 eV, (+1/0) 2.59 eV, (0/−1) 1.96 eV and (−1/−2) 1.18 eV below HSE06's conduction-band bottom.", "At a charge of 0, with two unpaired electrons and 76% of the atoms' spin on three N and one Au, it has 4 N at 2.11 to 2.32 Å, where Y had 4 N at 2.12 to 2.21 Å. At a charge of −1, with one unpaired electron and 75% of the atoms' spin on one Au and two N, it has 4 N at 2.10 to 2.54 Å, where Y had 4 N at 2.12 to 2.21 Å, and lies 0.4 Å off the site. At a charge of +2, it has 2 N at 2.02 Å, where Y had 4 N at 2.12 to 2.21 Å (of which 2 N are now 2.56 Å away), and lies 0.9 Å off the site, and 2 N atoms have moved 1.0 Å off their sites, and two N have formed a bond of 1.25 Å. At a charge of −2, it has 3 N at 2.09 to 2.34 Å, where Y had 4 N at 2.12 to 2.21 Å (of which 1 N is now 2.57 Å away), and lies 0.5 Å off the site.", "The defect's own relaxation in DD-RSH-CAM gained 0.11 eV at +2, 0.09 eV at +1, 0.03 eV at 0, 0.03 eV at −1 and 0.02 eV at −2.", "At a charge of 0 the defect can capture an electron from the conduction-band bottom, which frees 2.20 eV. The atoms then move, by 8.2 amu^½ Å in mass-weighted distance, and give 0.63 eV to phonons, so the emission peaks at 1.57 eV. Of that relaxation, 0.20 eV is the correction for the cell's size, mostly for the ions' polarisation beyond it. The motion and its forces are only those within the cell. Any error in DD-RSH-CAM's gap passes into these energies. So this capture's relaxation probably includes a step from one well to another, which one pair of parabolas doesn't describe, and no phonon energy, Huang–Rhys factor, barrier or width is given. This isn't the light of a transition within Au's own d or f shells, which wasn't calculated. This hybrid's light, as it's calculated here, wasn't checked against measurement.", "Where Au has a partly filled d or f shell, its levels are less sure, since its starting structures and spins come from semilocal functionals, and a hybrid too can misplace such a shell.", "The search can miss holes that are trapped on separate anions, and the hybrid was given a further start for them only where its notes say so, on one choice of atoms. So a state with several holes may lie lower than any here, by some tenths of an eV or more, which would move or add levels on the valence band's side.", "A further hole began with its spin parallel to the others. "]}, "run_times": ["HSE06 single point, with a search for lower states, in our DFT code, 2 runs (72 atoms): 175 to 851 s each on 8 vCPUs (AMD EPYC, Intel Xeon).", "HSE06 relaxation, with a search for lower states, in our DFT code, 8 runs (72 atoms): 117 to 2,101 s each on 8 vCPUs (AMD EPYC, Intel Xeon).", "HSE06 band edges of the host in our DFT code (8 atoms): 15 s on 16 vCPUs (AMD EPYC).", "HSE06 relaxation of the host's own cell in our DFT code (8 atoms): 34 s on 8 vCPUs (AMD EPYC).", "HSE06 band edges of the host in our DFT code (8 atoms): 35 s on 8 vCPUs (Intel Xeon).", "DD-RSH-CAM single point, with a search for lower states, in our DFT code, 2 runs (72 atoms): 261 to 536 s each on 8 vCPUs (AMD EPYC).", "DD-RSH-CAM relaxation, with a search for lower states, in our DFT code, 8 runs (72 atoms): 179 to 2,139 s each on 8 vCPUs (AMD EPYC, Intel Xeon).", "DD-RSH-CAM band edges of the host in our DFT code (8 atoms): 25 s on 16 vCPUs (AMD EPYC).", "DD-RSH-CAM relaxation of the host's own cell in our DFT code (8 atoms): 42 s on 8 vCPUs (AMD EPYC).", "DD-RSH-CAM band edges of the host in our DFT code (8 atoms): 39 s on 8 vCPUs (AMD EPYC).", "HSE06 single point of a reference in our DFT code, 2 runs (1 to 2 atoms): 36 to 66 s each on 8 vCPUs (AMD EPYC, Intel Xeon).", "r²SCAN single point, with a search for lower states, in our DFT code, 6 runs (72 atoms): 29 to 230 s each on 8 vCPUs (AMD EPYC, Intel Xeon).", "r²SCAN single point of a reference in our DFT code, 2 runs (1 to 2 atoms): 6 to 10 s each on 8 vCPUs (Intel Xeon).", "G₀W₀ of the host in our DFT code (8 atoms): 34 s on 16 vCPUs (Intel Xeon).", "G₀W₀ of a doped supercell in our DFT code, 2 runs (72 atoms): 52 to 53 s each on 16 vCPUs (AMD EPYC, Intel Xeon)."]}